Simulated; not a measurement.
{"formula": "ZrTi2N4", "space_group": "Cmcm", "property": "lattice thermal conductivity", "of": {"temperature_K": 300}, "method": {"name": "harmonic phonons by finite displacements in r²SCAN", "program": "Our DFT code for the forces and phonopy 4.13 for the interpolation, with our own scripts for the force constants and sums", "known_error": "In our tests of r²SCAN, 11 of 136 crystals with a measured structure had an imaginary mode, and in 7 crystals whose lowest mode was at 20i to 73i cm⁻¹, VASP's lay within 9 cm⁻¹ of it."}, "notes": ["The electrons are smeared by 0.15 eV, which weakens any anomaly that comes from the Fermi surface.", "In a metal an imaginary mode can depend on the functional: in our test on a compound without moments, one of about 70i cm⁻¹ in r²SCAN was a real 75 in PBEsol.", "The k-points can move a metal's low modes far: in our tests a denser mesh raised one by half in one metal, and made a large imaginary one real in another.", "Wavevectors q are in the reciprocal axes of the conventional cell. After ≡ comes the shortest equivalent one."], "caution": "The crystal's structure or ground state is in some doubt; see the notes after the results.", "structure": {"cell": {"a": 2.979, "b": 9.775, "c": 9.973}, "sites": [["Zr", "4c", 0, 0.1143, 0.25], ["Ti", "8f", 0, 0.3679, 0.0696], ["N", "4a", 0, 0, 0], ["N", "4c", 0, 0.4573, 0.25], ["N", "8f", 0, 0.2681, 0.6177]], "relaxed_in": "r²SCAN", "starting_structure": "a calculated one from the Alexandria database"}, "values": {"conductivity_W_per_m_K": null}, "ground_state": {"method": "r²SCAN", "program": "our DFT code", "energy_above_hull_meV_per_atom": 12, "magnetic_order": "none"}, "notes_on_the_results": {"notes": ["No conductivity was calculated, since the Boltzmann equation needs every phonon to be real.", "There are imaginary modes at 2 of the 12 wavevectors that were calculated. The lowest calculated mode is 34i cm⁻¹ at the zone-boundary point q = (1, 0, 0) ≡ (0, 1, 0). It has 100% of its kinetic energy on Ti, and moves the atoms mostly along a. Ti moves furthest. So the crystal, as calculated, would distort at 0 K, unless zero-point motion prevents it. Heat can make such a structure stable, which harmonic phonons can't show.", "The remaining notes are on the crystal's structure and ground state.", "The ground state's bands, in r²SCAN, touch or overlap only slightly, and that functional can close a real gap."]}, "run_times": {"this_property": ["Our DFT code, r²SCAN single point, 148 runs: from 13 s (14 atoms, 256 k-points) to 3.6 min (28 atoms, 384 k-points) on 16 vCPUs, summing to 2.8 h.", "phonopy, phonon spectrum and thermal properties from given force constants (14 atoms): 3 s on 4 vCPUs (Intel Xeon).", "phonopy, phonon density of states from given force constants (14 atoms): 2 s on 4 vCPUs (Intel Xeon).", "Together these used 45 vCPU-hours."]}}